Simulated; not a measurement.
{"material": "amorphous SiO₂/largely crystalline HfO₂ with an oxide layer of 75% Al and 25% P", "family": "dipole layers between amorphous silica and largely crystalline hafnia", "design": {"dopant": "Al", "codopant": "P", "share": 25}, "added_cations_1e14_per_cm2": {"Al": 5.44, "P": 1.81}, "method": "Learned potentials made this structure. NEP89 quenched the two films, and PET-MAD relaxed them, and then, with every mass set to 25 u, melted the middle of the stack at 5000 K, held it at 3200 K for 4.5 ps, cooled it to 1400 K in 9 ps and then to 100 K, and relaxed it. r²SCAN at 500 eV (PAW, Γ point, dipole correction) then relaxed it for up to 12 steps, towards 0.12 eV/Å. Atoms tagged 0 stayed where the potentials put them, and those tagged 2 moved as one body. The undoped stacks' and crystalline oxides' values were calculated beforehand in the DFT code, with the same PAW files. A threshold shift is the vacuum step of a blank, which is the same stack with a layer of HfO₂, less this stack's. In trials with P alone, no chain of bonds joined the silica to the hafnia in 3 of 16 cells. The shift of such a cell is that of two separate faces with the oxide between them, and not of a bonded gate stack.", "check_against_measurements": "This method missed its check: for six elements, differences between mean shifts were 0.32 V off, where 0.25 was allowed and predicting no change gives 0.44. That supports a large change's direction, and not its size. The other quantities are unchecked. Measured with Al alone, in other stacks: +40 mV for each 10¹⁴/cm² (Suarez-Segovia et al., IEEE Electron Device Letters), and +0.12 V for 0.56 nm of its oxide (Zheng et al., IEEE Transactions on Electron Devices, 2022). No measured shift was compared for P.", "limits": "There is no silicon channel, gate metal or fixed charge, and the layer was put at the interface by hand. The potentials have no explicit long-range electrostatics. PET-MAD's energies favour large dipoles more than r²SCAN's do, so it probably exaggerates differences between layers. The slab's free faces can set its gap. The melt's height is fixed by an assumed volume for each oxide, which the added thickness mostly repeats.", "note": "This is one small glass. Its step scatters from glass to glass by 0.6 to 1.2 V, depending on the layer, so only the mean of many is a prediction. A state's shares are as the DFT code divides it among the atoms, and another division would give other shares.", "zero_of_the_shifts": "The blank only adds HfO₂ to HfO₂, which should shift nothing, yet its vacuum step lies 0.26 ± 0.05 V from that of the stack with no layer, for an unknown cause. So the zero of these shifts is unsure by about that much, and those from the blank were mostly more negative than the measured ones.", "threshold_shift_of_all_cells_V": {"mean": 0.041, "standard_error": 0.094, "cells": 127, "mean_from_the_stack_with_no_layer": 0.302}, "r2SCAN": {"vacuum_step_hafnia_less_silica_eV": -1.78, "slab_gap_eV": 4.124, "highest_filled_state_shares": {"Si": 0.0, "O": 0.93, "Hf": 0.07, "Al": 0.0, "P": 0.0}, "lowest_empty_state_shares": {"Si": 0.0, "O": 0.4, "Hf": 0.6, "Al": 0.0, "P": 0.0}, "threshold_shift_V": 0.384, "largest_force_left_eV_per_angstrom": 0.109, "dopants": {"Al": {"effective_coordination_number": 4.14, "oxygen_bond_angstrom": 1.782, "share_of_its_oxygens_on_Si": 0.35, "share_of_its_oxygens_on_Hf": 0.57}, "P": {"effective_coordination_number": 3.96, "oxygen_bond_angstrom": 1.537, "share_of_its_oxygens_on_Si": 0.38, "share_of_its_oxygens_on_Hf": 0.25}}, "Si_O_Si_bridges": 42, "oxygens_on_one_Si": 12, "O_O_bonds": 0}, "structure_from_the_learned_potentials": {"cell_angstrom": [10.5, 10.5, 29.0], "elements": "Si O O Si O O O O O O O O O O Si O O O O Si O Si O Si O O O Si O O Si O Si Si O O O O O Si O O Si Si Si Si Si O O O O O O Si Si O O O Si Si Si Si O O O O O O Si Si O O O O Hf O O Hf Hf O O Hf O O O O O Hf Hf O O Hf Hf O O Hf O O O O O Hf O O O Hf Hf Hf O O Hf O O O Hf O O O O O O O O Hf O Hf Hf Hf Hf O O O O O O O O Hf Hf Hf Hf O O O O O Al P O O O O Al O Al Al O O P O O Al Al O O O", "tags": "1001111100110100100000001010110110011001000101000001100100111100111110012212212222211111122211212111212122211212122211221122112121112212122211111111111111111111111111", "positions_angstrom": [[6.069, 5.901, 9.807], [6.033, 1.217, 6.383], [3.886, 8.082, 8.699], [2.509, 3.935, 14.069], [1.966, 1.104, 12.516], [1.044, 6.424, 11.89], [9.849, 0.728, 9.932], [6.823, 4.676, 10.632], [4.447, 2.524, 8.11], [1.002, 2.716, 5.346], [2.427, 3.65, 12.461], [3.844, 5.816, 16.8], [8.086, 0.843, 8.069], [1.602, 7.978, 9.907], [3.244, 1.565, 8.639], [6.092, 9.52, 7.915], [1.162, 4.152, 14.933], [9.304, 9.105, 8.118], [6.905, 5.936, 6.112], [1.547, 9.244, 5.95], [5.449, 5.414, 8.362], [9.769, 4.477, 8.579], [0.288, 3.91, 7.479], [2.596, 6.413, 6.073], [0.043, 10.495, 14.614], [10.462, 9.365, 5.671], [7.021, 7.759, 11.911], [6.982, 0.121, 7.085], [1.761, 6.696, 15.734], [5.03, 6.583, 10.864], [2.14, 1.703, 5.961], [9.396, 7.415, 10.819], [4.939, 8.079, 11.615], [4.805, 9.402, 8.886], [7.857, 9.764, 6.017], [9.085, 3.177, 9.184], [3.319, 8.002, 11.976], [8.753, 5.523, 7.889], [1.642, 5.239, 5.475], [1.983, 2.356, 11.534], [5.622, 3.816, 6.21], [9.032, 7.354, 6.054], [8.516, 5.862, 6.325], [8.906, 0.279, 14.49], [4.952, 2.414, 6.559], [9.603, 2.252, 10.406], [9.152, 8.893, 6.483], [4.192, 6.049, 6.054], [2.104, 0.169, 5.409], [2.278, 7.878, 5.368], [9.487, 4.816, 5.464], [2.847, 2.023, 10.163], [0.977, 8.993, 12.356], [5.515, 5.344, 6.726], [2.284, 7.912, 8.45], [5.18, 9.27, 10.486], [2.138, 6.531, 7.628], [2.01, 1.713, 7.597], [8.828, 10.303, 9.097], [1.76, 7.872, 11.537], [10.185, 6.028, 11.103], [7.879, 4.072, 11.708], [3.814, 0.082, 8.477], [1.738, 9.137, 7.554], [0.064, 5.301, 9.714], [0.487, 2.75, 11.032], [7.146, 7.074, 9.448], [8.357, 2.539, 11.417], [7.912, 7.965, 10.567], [0.465, 4.179, 5.889], [3.65, 2.209, 5.612], [7.946, 9.535, 10.202], [7.271, 10.058, 23.587], [2.023, 3.047, 23.605], [10.139, 8.399, 19.075], [2.023, 10.051, 23.592], [4.466, 6.544, 23.654], [2.963, 8.511, 19.58], [5.895, 3.047, 22.113], [9.71, 3.051, 23.651], [7.27, 3.054, 23.581], [0.65, 10.052, 22.121], [9.712, 6.554, 23.644], [3.135, 2.538, 19.522], [7.561, 7.47, 14.94], [8.543, 9.64, 19.576], [6.149, 2.762, 19.99], [4.929, 1.879, 15.47], [8.051, 1.11, 19.552], [2.023, 6.554, 23.603], [4.466, 3.042, 23.648], [0.652, 3.053, 22.13], [2.696, 4.501, 19.517], [0.766, 3.411, 19.967], [10.036, 4.802, 21.835], [4.787, 1.34, 19.146], [2.059, 8.299, 21.641], [9.894, 8.551, 17.057], [3.301, 10.493, 19.427], [7.06, 8.662, 17.428], [7.307, 8.301, 21.636], [8.082, 7.0, 16.774], [10.034, 8.303, 21.829], [3.215, 6.472, 19.522], [2.062, 4.804, 21.648], [8.565, 8.302, 23.218], [3.315, 1.294, 23.226], [6.79, 8.374, 19.427], [0.435, 6.601, 19.949], [7.309, 4.809, 21.632], [1.378, 1.276, 19.3], [4.466, 10.044, 23.651], [8.456, 3.928, 19.048], [9.712, 10.052, 23.644], [8.562, 1.302, 23.215], [7.306, 1.302, 21.629], [9.848, 1.455, 19.021], [6.072, 6.541, 20.08], [10.034, 1.305, 21.831], [4.779, 1.295, 21.83], [6.694, 2.974, 15.488], [6.745, 0.931, 18.023], [4.784, 4.798, 21.838], [3.315, 8.294, 23.227], [4.411, 1.832, 17.307], [6.668, 4.699, 19.385], [8.562, 4.802, 23.218], [1.097, 9.526, 16.411], [5.896, 10.048, 22.118], [1.402, 4.707, 17.904], [8.573, 7.044, 18.972], [2.564, 9.794, 14.746], [2.059, 1.306, 21.641], [4.783, 8.296, 21.836], [9.727, 5.609, 16.935], [7.272, 6.553, 23.597], [0.802, 9.891, 20.037], [0.653, 6.552, 22.126], [5.901, 6.548, 22.124], [3.318, 4.795, 23.231], [10.11, 4.976, 18.983], [5.986, 10.17, 20.06], [4.77, 8.173, 18.621], [3.41, 2.75, 14.692], [4.065, 7.617, 15.202], [1.713, 8.459, 18.051], [0.835, 5.224, 16.269], [7.182, 2.572, 14.07], [8.265, 0.15, 15.929], [8.593, 1.9, 14.076], [5.33, 8.768, 13.193], [1.358, 0.626, 17.392], [4.695, 6.358, 18.312], [3.386, 5.362, 14.345], [7.168, 8.44, 13.535], [6.812, 10.232, 16.716], [5.336, 10.29, 15.596], [7.255, 3.887, 13.23], [3.272, 6.382, 15.524], [8.214, 9.816, 13.428], [6.08, 1.644, 13.594], [1.402, 10.272, 13.411], [4.274, 9.216, 14.599], [4.685, 4.602, 18.873], [6.546, 5.948, 17.637], [9.154, 5.052, 11.902]]}, "structure_after_r2SCAN": {"cell_angstrom": [10.5, 10.5, 29.0], "elements": "Si O O Si O O O O O O O O O O Si O O O O Si O Si O Si O O O Si O O Si O Si Si O O O O O Si O O Si Si Si Si Si O O O O O O Si Si O O O Si Si Si Si O O O O O O Si Si O O O O Hf O O Hf Hf O O Hf O O O O O Hf Hf O O Hf Hf O O Hf O O O O O Hf O O O Hf Hf Hf O O Hf O O O Hf O O O O O O O O Hf O Hf Hf Hf Hf O O O O O O O O Hf Hf Hf Hf O O O O O Al P O O O O Al O Al Al O O P O O Al Al O O O", "tags": "1001111100110100100000001010110110011001000101000001100100111100111110012212212222211111122211212111212122211212122211221122112121112212122211111111111111111111111111", "positions_angstrom": [[6.037, 5.912, 9.794], [6.033, 1.217, 6.383], [3.886, 8.082, 8.699], [2.444, 3.978, 13.871], [1.89, 1.14, 12.506], [0.963, 6.443, 11.9], [9.814, 0.723, 9.941], [6.787, 4.702, 10.634], [4.447, 2.524, 8.11], [1.002, 2.716, 5.346], [2.417, 3.675, 12.283], [3.523, 5.64, 16.574], [8.086, 0.843, 8.069], [1.541, 7.944, 9.862], [3.244, 1.565, 8.639], [6.092, 9.52, 7.915], [1.064, 4.134, 14.687], [9.304, 9.105, 8.118], [6.905, 5.936, 6.112], [1.547, 9.244, 5.95], [5.449, 5.414, 8.362], [9.769, 4.477, 8.579], [0.288, 3.91, 7.479], [2.596, 6.413, 6.073], [-0.12, 10.394, 14.476], [10.462, 9.365, 5.671], [7.018, 7.665, 11.828], [6.982, 0.121, 7.085], [1.534, 6.696, 15.51], [4.945, 6.563, 10.822], [2.14, 1.703, 5.961], [9.368, 7.381, 10.696], [4.804, 8.043, 11.54], [4.805, 9.402, 8.886], [7.857, 9.764, 6.017], [9.046, 3.178, 9.147], [3.2, 8.015, 11.93], [8.753, 5.523, 7.889], [1.642, 5.239, 5.475], [1.924, 2.348, 11.466], [5.622, 3.816, 6.21], [9.032, 7.354, 6.054], [8.516, 5.862, 6.325], [8.757, 0.207, 14.389], [4.952, 2.414, 6.559], [9.545, 2.254, 10.374], [9.152, 8.893, 6.483], [4.192, 6.049, 6.054], [2.104, 0.169, 5.409], [2.278, 7.878, 5.368], [9.487, 4.816, 5.464], [2.818, 1.988, 10.145], [0.844, 9.039, 12.208], [5.515, 5.344, 6.726], [2.284, 7.912, 8.45], [5.14, 9.268, 10.486], [2.138, 6.531, 7.628], [2.01, 1.713, 7.597], [8.81, 10.294, 9.094], [1.647, 7.88, 11.482], [10.134, 6.013, 11.083], [7.832, 4.082, 11.703], [3.814, 0.082, 8.477], [1.738, 9.137, 7.554], [0.072, 5.253, 9.733], [0.429, 2.749, 10.992], [7.08, 7.092, 9.381], [8.306, 2.552, 11.386], [7.881, 7.946, 10.503], [0.465, 4.179, 5.889], [3.65, 2.209, 5.612], [7.912, 9.524, 10.181], [6.934, 9.785, 23.291], [1.686, 2.774, 23.308], [9.834, 8.163, 18.813], [1.687, 9.779, 23.296], [4.13, 6.271, 23.357], [2.689, 8.235, 19.334], [5.559, 2.774, 21.817], [9.374, 2.778, 23.354], [6.934, 2.781, 23.284], [0.314, 9.779, 21.824], [9.376, 6.281, 23.348], [2.85, 2.28, 19.28], [7.413, 7.314, 14.72], [8.232, 9.414, 19.301], [5.835, 2.51, 19.715], [4.795, 1.821, 15.318], [7.772, 0.88, 19.277], [1.686, 6.281, 23.307], [4.13, 2.769, 23.352], [0.316, 2.78, 21.833], [2.418, 4.242, 19.249], [0.465, 3.162, 19.654], [9.699, 4.529, 21.539], [4.485, 1.067, 18.888], [1.722, 8.027, 21.345], [9.63, 8.306, 16.797], [3.0, 10.218, 19.174], [6.786, 8.457, 17.146], [6.971, 8.028, 21.34], [7.826, 6.772, 16.531], [9.697, 8.03, 21.533], [2.961, 6.202, 19.315], [1.726, 4.531, 21.352], [8.229, 8.029, 22.922], [2.978, 1.022, 22.93], [6.482, 8.119, 19.127], [0.103, 6.325, 19.666], [6.972, 4.537, 21.335], [1.085, 1.009, 19.014], [4.129, 9.771, 23.355], [8.156, 3.691, 18.727], [9.375, 9.779, 23.347], [8.225, 1.029, 22.918], [6.969, 1.03, 21.333], [9.563, 1.212, 18.735], [5.742, 6.27, 19.78], [9.698, 1.032, 21.534], [4.443, 1.022, 21.533], [6.575, 2.88, 15.427], [6.449, 0.734, 17.768], [4.448, 4.525, 21.542], [2.978, 8.021, 22.93], [4.067, 1.567, 17.06], [6.365, 4.432, 19.088], [8.226, 4.529, 22.922], [0.88, 9.211, 16.162], [5.56, 9.775, 21.822], [1.157, 4.51, 17.63], [8.253, 6.839, 18.703], [2.4, 9.667, 14.568], [1.722, 1.034, 21.345], [4.446, 8.023, 21.539], [9.501, 5.42, 16.67], [6.936, 6.28, 23.301], [0.475, 9.649, 19.762], [0.317, 6.28, 21.83], [5.565, 6.275, 21.827], [2.981, 4.522, 22.935], [9.838, 4.697, 18.686], [5.663, 9.9, 19.77], [4.477, 7.924, 18.338], [3.396, 2.867, 14.544], [3.903, 7.597, 15.194], [1.42, 8.171, 17.844], [0.64, 5.144, 16.032], [7.082, 2.526, 14.002], [8.115, 0.024, 15.82], [8.483, 1.84, 14.028], [5.229, 8.64, 13.096], [1.116, 0.304, 17.152], [4.426, 6.108, 18.078], [3.219, 5.464, 14.08], [7.053, 8.372, 13.402], [6.614, 10.048, 16.474], [5.186, 10.211, 15.345], [7.205, 3.872, 13.222], [3.061, 6.361, 15.337], [8.046, 9.778, 13.316], [5.989, 1.636, 13.45], [1.26, 10.277, 13.306], [4.104, 9.124, 14.426], [4.394, 4.33, 18.555], [6.252, 5.73, 17.364], [9.106, 5.058, 11.908]]}, "run_times": ["melt and quench of 2 cells with the learned potential PET-MAD, 64 runs (166 atoms): 2,057 to 5,194 s each on 4 vCPUs (AMD EPYC, Intel Xeon).", "r²SCAN relaxation, 127 runs (166 atoms): 99 to 726 s each on 16 vCPUs (AMD EPYC, Intel Xeon).", "HSE06 single point, 4 runs (166 atoms): 439 to 823 s each on 16 vCPUs (AMD EPYC, Intel Xeon)."]}